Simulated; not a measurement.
{"formula": "TlCrVCl6", "space_group": "P-31c", "property": "refractive index and optical absorption", "method": {"name": "r²SCAN+U+rVV10 by independent particles, moved to HSE06's gap, without excitons, local fields, phonons or spin–orbit coupling", "program": "dft", "known_error": "We have no test on magnets, and in our tests on 54 other crystals with direct gaps over 1.2 eV, it missed the refractive index measured below the gap by 3% on average."}, "notes": ["In a magnet one shift for all transitions is crude, and those within an ion's own shell, which colour many such crystals, are missing. If p, d or f levels of Tl form a band edge, spin–orbit coupling mixes them, which can brighten a weak or forbidden transition, though not one that parity forbids.", "HSE06 can hold up moments and open a false gap in a compound that is really a metal, as many with one d electron or a mixed valence are.", "The onsets share the error of HSE06's gap. In our tests on 44 magnetic insulators of 3d metals, HSE06 missed the measured gap, mostly an edge of absorption, by 0.7 eV on average, and was usually too wide.", "Coordinates of k are in the reciprocal axes of the conventional cell.", "The remaining notes are on the crystal's structure and ground state.", "In our tests on five chlorides and bromides, the gap in r²SCAN with a U was up to 1.5 eV too narrow.", "r²SCAN+U+rVV10 can choose the wrong magnetic order, or give one to a crystal that really has none."], "caution": "The crystal's structure or ground state is in some doubt; see the notes after the results.", "values": {"refractive_index_at_long_wavelengths": 1.96, "electronic_permittivity": 3.84, "refractive_index_at_589_nm": 1.91, "refractive_index_at_589_nm_by_polarisation": {"across c": 2.02, "along c": 1.74}, "birefringence_at_long_wavelengths": 0.041, "birefringence_at_589_nm": 0.28, "abbe_number": null, "onset_of_direct_absorption_at_1_per_μm_eV": 1.85, "onset_above_band_gap_eV": 0.06, "onset_of_direct_absorption_at_10_per_μm_eV": 1.97, "direct_absorption_at_589_nm_per_μm": 14, "efficiency_of_an_ideal_solar_cell_0.5_μm_thick_by_direct_absorption_percent": 13.9}, "structure": {"cell": {"a": 6.264, "c": 14.088}, "sites": [["Tl", "2b", 0, 0, 0], ["Cr", "2c", "1/3", "2/3", 0.25], ["V", "2d", "2/3", "1/3", 0.25], ["Cl", "12i", 0.0133, 0.3701, 0.1533]], "relaxed_in": "r²SCAN+U+rVV10 (U = 1 eV on Cr and 1 eV on V)", "starting_structure": "a calculated one from the Alexandria database"}, "ground_state": {"method": "r²SCAN+U+rVV10", "program": "dft", "energy_above_hull_meV_per_atom": 35, "magnetic_order": "ferromagnetic", "kind_of_order_is_decided_in_this_method": false}, "notes_on_the_results": {"notes": ["Every transition is moved up by 0.89 eV, which makes the least direct gap 1.85 eV, as in HSE06. The band gap in HSE06 is 1.79 eV, and without phonons nothing is absorbed between the two.", "The transition across r²SCAN+U+rVV10's least direct gap, at a point near k = (0.63, −0.27, 0.27), is weak: its Kane energy 2|p|²/m is 0.05 eV, as a mean over polarisations (0.07 across c and 0.01 along c). That is summed over the 2 transitions within about 0.03 eV of the lowest. No transition at that point up to 3.0 eV higher has a mean Kane energy of 1 eV.", "Up to 9 eV, the mean ε₂, smoothed by 0.1 eV, has 6 peaks, of which the lowest in energy and the most prominent are 2.3 at 2.1 eV, 2.0 at 5.3 eV, 5.0 at 6.8 eV and 4.3 at 8.2 eV.", "Light of 589 nm lies above the direct gap, so the index there is the real part of a complex one, which we haven't tested and which can change fast with the wavelength. The mean index doesn't rise from 656 nm to 486, where it is 2.43 and 1.83, so it has no Abbe number.", "Sunlight (AM1.5G) offers 20.0 mA/cm² above the band gap of 1.79 eV, of which a film 500 nm thick on a mirror, with no reflection at its front, absorbs 10.3 by direct transitions. With only the radiative loss of a perfect absorber with that gap, a film's efficiency would be 13.9%.", "The remaining notes are on the crystal's structure and ground state.", "The magnetic order is undecided, since the lowest states are too close to rank with confidence.", "The gap depends on the order: in r²SCAN+U+rVV10 and on the same k-points, another state, with opposed spins and no net moment, has a gap that is 0.12 eV wider."]}, "run_times": {"this_property": ["HSE06 single point with band energies (18 atoms, 32 k-points, bands at 3 k-points, spin-polarised): 49 s on 16 vCPUs (AMD EPYC).", "r²SCAN+U+rVV10 single point with independent-particle optics (18 atoms, 108 k-points, 194 bands, k·p interpolation between the k-points, spin-polarised): 88 s on 16 vCPUs (Intel Xeon).", "r²SCAN+U+rVV10 single point with independent-particle optics (18 atoms, 108 k-points, 1 k-point for the optics, 48 empty bands, spin-polarised): 24 s on 16 vCPUs (AMD EPYC).", "Together these used 43 vCPU-minutes."]}}